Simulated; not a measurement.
{"formula": "Pd8AgTe2", "space_group": "C2/m", "property": "Bader charges", "method": {"name": "r²SCAN, with Bader's analysis of the density", "program": "our DFT code", "known_error": "In our tests on over 100 crystals, our DFT code's and VASP's mean charges of an element differed by 0.01 e in the median, and by about 0.3 e at most, in perchlorates, where our DFT code's match a calculation with all the electrons."}, "notes": ["A Bader charge is not an oxidation state: in a salt it's usually smaller, and in an alloy it also counts how the atoms share the space.", "Our own script averages the atoms' charges, and gives any maximum of the density on a bond between two like atoms of a non-metal or metalloid to those atoms.", "Electrons between the atoms, as in an electride, count as an atom's unless the density has a maximum there.", "The values leave out spin–orbit coupling."], "values": {"mean_charges_e": {"Pd": -0.11, "Ag": 0.13, "Te": 0.37}, "mean_basin_volumes_Å3": {"Pd": 16.3, "Ag": 15.7, "Te": 19.8}}, "structure": {"cell": {"a": 15.133, "b": 4.125, "c": 6.322, "beta": 109.71}, "sites": [["Pd", "4i", 0.0856, 0, 0.4612], ["Pd", "4i", 0.177, 0, 0.9363], ["Pd", "4i", 0.3581, 0, 0.7928], ["Pd", "4i", 0.4638, 0, 0.258], ["Ag", "2a", 0, 0, 0], ["Te", "4i", 0.3068, 0, 0.3373]], "relaxed_in": "r²SCAN", "starting_structure": "a calculated one from the Alexandria database"}, "ground_state": {"method": "r²SCAN", "program": "our DFT code", "energy_above_hull_meV_per_atom": 13, "magnetic_order": "none"}, "run_times": {"this_property": ["Our DFT code, r²SCAN single point with Bader charges (11 atoms, 512 k-points): 22 s on 16 vCPUs (AMD EPYC)."]}}